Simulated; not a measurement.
{"formula": "DyErY2N4", "space_group": "P2/m", "property": "band gap", "method": {"name": "HSE06, without phonons or spin–orbit coupling", "program": "our DFT code", "known_error": "In our tests on six semiconductors with 4f electrons in the core, HSE06's gap was narrower than the measured one, mostly an edge of absorption, by 0.35 eV on average and by up to 0.6."}, "notes": ["Real 4f levels can lie within the gap, and absorb light below it.", "Coordinates of k are in the reciprocal axes of the conventional cell.", "The remaining notes are on the crystal's structure and ground state.", "Dy and Er are calculated as trivalent, with their 4f electrons held in the core, so those moments and levels are left out. Their PAW files are pslibrary's, regenerated with an added f projector that was set by agreement with VASP."], "structure": {"cell": {"a": 5.97, "b": 3.447, "c": 5.971, "beta": 109.47}, "sites": [["Dy", "1a", 0, 0, 0], ["Er", "1e", 0.5, 0.5, 0], ["Y", "1f", 0, 0.5, 0.5], ["Y", "1g", 0.5, 0, 0.5], ["N", "2m", 0.2521, 0, 0.7524], ["N", "2n", 0.2509, 0.5, 0.2486]], "relaxed_in": "r²SCAN", "starting_structure": "a calculated one from the Alexandria database"}, "values": {"band_gap_eV": 1.0, "gap_type": "direct", "valence_top_at": "Γ", "conduction_bottom_at": "Γ", "least_direct_gap_eV": 1.0}, "ground_state": {"method": "r²SCAN", "program": "our DFT code", "energy_above_hull_meV_per_atom": 3, "band_gap_eV": 0.49, "magnetic_order_without_4f_moments": "none"}, "notes_on_the_results": {"notes": ["The conduction bands are as low at the zone-boundary point k = (0.5, 0.5, −0.5), to within 0.01 eV."]}, "run_times": {"this_property": ["Our DFT code, HSE06 single point with band energies (8 atoms, 128 k-points, bands at 2 k-points): 61 s on 16 vCPUs (Intel Xeon)."]}}